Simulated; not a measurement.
{"formula": "Sr5SnSe6", "space_group": "C2/m", "property": "refractive index and optical absorption", "method": {"name": "r²SCAN+rVV10 by independent particles, moved to HSE06's gap, without excitons, local fields, phonons or spin–orbit coupling", "program": "dft", "known_error": "In our tests on 54 crystals with direct gaps over 1.2 eV, it missed the refractive index measured below the gap by 3% on average, while Abbe numbers were about a quarter too high, and absorption near the edge was often only half the measured."}, "notes": ["The onsets share the error of HSE06's gap. In our tests on 150 semiconductors to which it gave 1 to 4 eV, HSE06 missed the measured gap by 0.3 eV on average, and was up to about 1 eV too narrow in ionic ones.", "Coordinates of k are in the reciprocal axes of the conventional cell.", "The remaining notes are on the crystal's structure and ground state.", "The gap in r²SCAN+rVV10 is typically 20 to 30% too narrow, by our tests."], "structure": {"cell": {"a": 7.608, "b": 13.177, "c": 7.607, "beta": 109.46}, "sites": [["Sr", "2a", 0, 0, 0], ["Sr", "4g", 0, 0.3343, 0], ["Sr", "4h", 0, 0.1669, 0.5], ["Sn", "2d", 0, 0.5, 0.5], ["Se", "4i", 0.2522, 0, 0.7477], ["Se", "8j", 0.2479, 0.3349, 0.7483]], "relaxed_in": "r²SCAN+rVV10", "starting_structure": "a calculated one from the Alexandria database"}, "values": {"refractive_index_at_long_wavelengths": 2.4, "electronic_permittivity": 5.76, "refractive_index_at_589_nm": 2.57, "birefringence_at_long_wavelengths": 0.003, "birefringence_at_589_nm": 0.006, "abbe_number": 10, "onset_of_direct_absorption_at_1_per_μm_eV": 3.2, "onset_above_band_gap_eV": 0.51, "onset_of_direct_absorption_at_10_per_μm_eV": 3.58, "direct_absorption_at_589_nm_per_μm": 0, "efficiency_of_an_ideal_solar_cell_0.5_μm_thick_by_direct_absorption_percent": 2.6}, "ground_state": {"method": "r²SCAN+rVV10", "program": "dft", "energy_above_hull_meV_per_atom": 24, "magnetic_order": "none"}, "notes_on_the_results": {"notes": ["Every transition is moved up by 0.42 eV, which makes the least direct gap 2.98 eV, as in HSE06. The band gap in HSE06 is 2.69 eV, and without phonons nothing is absorbed between the two.", "The transition across r²SCAN+rVV10's least direct gap, at the zone-boundary point k = (0, 1, 0), is forbidden or nearly so: its Kane energy 2|p|²/m is under 0.01 eV. The first transition at that point whose mean Kane energy is 1 eV or more lies 0.97 eV higher.", "The polarisations' onsets lie close together: their spread, from where one reaches 1 per μm to where all do, is 0.05 eV.", "Up to 10 eV, the mean ε₂, smoothed, has peaks of 13 at 5.0 eV and 5.5 at 6.6 eV.", "Sunlight (AM1.5G) offers 4.1 mA/cm² above the band gap of 2.69 eV, of which a film 500 nm thick on a mirror, with no reflection at its front, absorbs 1.2 by direct transitions. With only the radiative loss of a perfect absorber with that gap, a film's efficiency would be 2.6%."]}, "run_times": {"this_property": ["HSE06 single point with band energies (12 atoms, 3×3×3 k-mesh, bands at 6 k-points): 43 s on 16 vCPUs (AMD EPYC).", "r²SCAN+rVV10 single point with independent-particle optics, 2 runs (12 atoms, 60 k-points): 47 s (1 k-point for the optics, 52 empty bands) and 16 min (89 empty bands) on 4 vCPUs (AMD EPYC).", "Together these used 78 vCPU-minutes."]}}